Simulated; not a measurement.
{"formula": "C8H13CdCl2N5O4", "space_group": "P-1", "property": "spin–orbit splittings at the band edges", "method": {"name": "r²SCAN with spin–orbit coupling", "program": "dft", "known_error": "In our tests on 11 semiconductors with no atom heavier than tellurium, r²SCAN's split-off energies were typically 5% under the measured ones (in Carrier and Wei, arXiv:cond-mat/0403409), while its gaps are usually too narrow, and its spin splittings have had only one test against measurement (Sakano et al., arXiv:1205.3005)."}, "notes": ["The bands, and so the gap, were made self-consistent with spin–orbit coupling, with no atom moved.", "The crystal has an inversion, which with time reversal keeps every level twofold, so no band's spins are split.", "The remaining notes are on the crystal's structure and ground state.", "The gap in r²SCAN+rVV10 is typically 20 to 30% too narrow, by our tests."], "values": {"r²SCAN_gap_without_the_coupling_eV": 3.66, "r²SCAN_gap_with_the_coupling_eV": 3.66, "valence_top_at": "Γ", "conduction_bottom_at": "Γ", "valence_spin_splitting_meV": 0, "valence_spin_splitting_coefficient_α_eV_Å": 0, "conduction_spin_splitting_meV": 0, "conduction_spin_splitting_coefficient_α_eV_Å": 0}, "structure": {"cell": {"a": 7.259, "b": 7.752, "c": 12.328, "alpha": 85.18, "beta": 75.62, "gamma": 79.28}, "sites": [["Cd", "2i", 0.2238, 0.4909, 0.0576], ["C", "2i", 0.0335, 0.2093, 0.7803], ["C", "2i", 0.0781, 0.6003, 0.6139], ["C", "2i", 0.0795, 0.4342, 0.6707], ["C", "2i", 0.2013, 0.2907, 0.6156], ["C", "2i", 0.2748, 0.9697, 0.6735], ["C", "2i", 0.3164, 0.4438, 0.4617], ["C", "2i", 0.3818, 0.0933, 0.1494], ["C", "2i", 0.4223, 0.9597, 0.8266], ["O", "2i", 0.0215, 0.2554, 0.3536], ["O", "2i", 0.2163, 0.9242, 0.4087], ["O", "2i", 0.3087, 0.2703, 0.1816], ["O", "2i", 0.4489, 0.95, 0.7072], ["N", "2i", 0.024, 0.6204, 0.226], ["N", "2i", 0.1689, 0.1478, 0.687], ["N", "2i", 0.2031, 0.5934, 0.5087], ["N", "2i", 0.3218, 0.2873, 0.5143], ["N", "2i", 0.4287, 0.4596, 0.3578], ["H", "2i", 0.0154, 0.877, 0.1491], ["H", "2i", 0.1214, 0.0306, 0.4074], ["H", "2i", 0.1812, 0.8823, 0.7234], ["H", "2i", 0.2077, 0.7138, 0.4654], ["H", "2i", 0.1946, 0.2693, 0.2458], ["H", "2i", 0.2836, 0.0068, 0.1957], ["H", "2i", 0.3109, 0.9409, 0.585], ["H", "2i", 0.3397, 0.9633, 0.3774], ["H", "2i", 0.3271, 0.8681, 0.8693], ["H", "2i", 0.3589, 0.0932, 0.8532], ["H", "2i", 0.3927, 0.0845, 0.0601], ["H", "2i", 0.4029, 0.5684, 0.3087], ["H", "2i", 0.4716, 0.3467, 0.3156], ["Cl", "2i", 0.0318, 0.7177, 0.9451], ["Cl", "2i", 0.4901, 0.6517, 0.0994]], "relaxed_in": "r²SCAN+rVV10", "starting_structure": "a measured one from the Crystallography Open Database"}, "ground_state": {"method": "r²SCAN+rVV10", "program": "dft", "energy_above_hull_meV_per_atom": 163, "magnetic_order": "none"}, "notes_on_the_results": {"notes": ["Without the coupling, neither edge is a threefold level that lies clear of the other bands, so no split-off energy is given."]}, "run_times": {"this_property": ["r²SCAN single point, 2 runs (66 atoms): 11 s (18 k-points) and 28 s (75 k-points) on 16 vCPUs (AMD EPYC).", "r²SCAN single point with band energies, 2 runs (66 atoms, 18 k-points): 13 s (bands at 15 k-points) and 38 s (bands at 94 k-points) on 16 vCPUs (AMD EPYC).", "r²SCAN+SOC single point with band energies (66 atoms, 18 k-points, with a search for the band edges over many further k-points): 36 s on 16 vCPUs (AMD EPYC).", "Together these used 34 vCPU-minutes."]}}